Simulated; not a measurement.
{"formula": "BiAsSe", "space_group": "C2/m", "property": "surface energy and work function", "of": {"face": "(0 1 0)", "termination": "BiAsSe, with BiAsSe at 2.84 Å beneath it as cut"}, "method": {"name": "r²SCAN+rVV10 on a slab", "program": "dft", "known_error": "In our r²SCAN tests, work functions were 0.2 eV too low on average and up to 0.7 (37 faces of 16 crystals), and five elements' mean surface energies within 21% of measurement; compounds' are untested."}, "notes": ["The surface stress is rough: in our test on one face of a metal, it went from 0.8 to 1.9 N/m with the mesh and the thickness.", "Layers, chains or molecules can stay where the learned potential left them, with forces under the limit, so the outer atoms' moves are unsure.", "The cut breaks 6.9 Bi–Se (2.90 Å) and 3.4 As–As (2.89 Å) bonds per nm², for the two new faces together.", "The slab is bare and stoichiometric. A learned potential (PET-OMat) chose its cut and starting positions, from which r²SCAN+rVV10 relaxed it, with its middle held. A reconstruction may have been missed, and no other thickness was tried.", "The values leave out spin–orbit coupling."], "caution": "Some of these results are doubtful; see the notes after them.", "values": {"surface_energy_J_per_m2": 0.33, "work_function_eV": null, "tensile_surface_stress_averaged_over_directions_N_per_m": 0.0, "outer_atoms_move_out_from_slab_middle_A": {"Bi": -0.08, "As": -0.37, "Se": 0.01}}, "structure": {"cell": {"a": 5.765, "b": 5.672, "c": 10.102, "beta": 90.07}, "sites": [["Bi", "4i", 0.2127, 0, 0.2922], ["As", "4i", 0.211, 0, 0.015], ["Se", "4i", 0.2599, 0, 0.6476]], "relaxed_in": "r²SCAN+rVV10", "starting_structure": "a calculated one from the Alexandria database", "slab": {"atoms": 30, "thickness_A": 14.2, "surface_cell": {"a": 5.77, "b": 10.1, "gamma": 90.1}}}, "ground_state": {"method": "r²SCAN+rVV10", "program": "dft", "energy_above_hull_meV_per_atom": 86, "magnetic_order": "none"}, "notes_on_the_results": {"notes": ["The crystal has next to no gap, but the slab has one of 0.38 eV, and its Fermi level is taken at the middle of that. So its levels are unreliable, and aren't given as values.", "The remaining notes are on the crystal's structure and ground state.", "The ground state's bands, in r²SCAN+rVV10, touch or overlap only slightly, and that functional can close a real gap."]}, "run_times": {"this_property": ["The learned potential PET-OMat, first guess at the structure, which DFT may not use (6 atoms): 11 s on 4 vCPUs (AMD EPYC).", "The learned potential PET-OMat, screening and relaxations of candidate slabs, 3 runs (at most 128 atoms): from 34 s (1 face) to 2.3 min (14 faces) on 16 vCPUs, summing to 3.7 min.", "r²SCAN+rVV10 relaxation in a fixed cell, 3 runs (cell with vacuum): from 23 s (12 atoms, 81 k-points, 7 steps) to 1.7 min (24 atoms, 36 k-points, 7 steps) on 16 vCPUs, summing to 2.7 min.", "r²SCAN+rVV10 single point, 6 runs: from 12 s (6 atoms, 1,372 k-points) to 85 s (30 atoms, 60 k-points, cell with vacuum) on 16 vCPUs, summing to 3.5 min.", "r²SCAN+rVV10 single point with band energies, 2 runs (cell with vacuum): 23 s (12 atoms, 196 k-points, bands at 34 k-points) and 37 s (30 atoms, 60 k-points, bands at 22 k-points) on 16 vCPUs (AMD EPYC).", "Together these used 2.9 vCPU-hours.", "These runs were for 3 cuts of its faces together."]}}